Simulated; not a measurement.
{"formula": "Pd5AuBi2", "space_group": "Pmma", "property": "electric field gradients and quadrupole couplings", "method": {"name": "r²SCAN", "program": "our DFT code", "known_error": "These runs use's own PAW data, which differ from the ground state's."}, "notes": ["Spin–orbit coupling is left out, which can move the gradients at and beside Au and Bi. In our tests it moved some heavy elements' by next to nothing, and Bi's in Bi₂Se₃ by over half."], "caution": "Some of these results are doubtful; see the notes after them.", "values": {"sites": {"Pd1": {"Vzz_1e21_V_per_m2": -2.68, "asymmetry": 0.89, "isotope": "105Pd", "quadrupole_coupling_size_MHz": 42.8, "highest_NQR_line_MHz": 11.5}, "Pd2": {"Vzz_1e21_V_per_m2": 2.56, "asymmetry": 0.55, "isotope": "105Pd", "quadrupole_coupling_size_MHz": 40.8, "highest_NQR_line_MHz": 11.6}, "Pd3": {"Vzz_1e21_V_per_m2": 2.23, "asymmetry": 0.08, "isotope": "105Pd", "quadrupole_coupling_size_MHz": 35.6, "highest_NQR_line_MHz": 10.7}, "Au": {"Vzz_1e21_V_per_m2": 1.6, "asymmetry": 0.28, "isotope": "197Au", "quadrupole_coupling_size_MHz": 21.2, "highest_NQR_line_MHz": 10.7}, "Bi1": {"Vzz_1e21_V_per_m2": 13.4, "asymmetry": 0.64, "Vzz_axis": "towards a neighbouring Au", "isotope": "209Bi", "quadrupole_coupling_size_MHz": 137, "highest_NQR_line_MHz": 22.0}, "Bi2": {"Vzz_1e21_V_per_m2": 16.0, "asymmetry": 0.15, "Vzz_axis": "along b (towards a neighbouring Au)", "isotope": "209Bi", "quadrupole_coupling_size_MHz": 163, "highest_NQR_line_MHz": 27.1}}}, "structure": {"cell": {"a": 9.386, "b": 6.378, "c": 4.767}, "sites": [["Pd", "2a", 0, 0, 0], ["Pd", "4h", 0, 0.246, 0.5], ["Pd", "4k", 0.25, 0.2462, 0.0934], ["Au", "2f", 0.25, 0.5, 0.5764], ["Bi", "2b", 0, 0.5, 0], ["Bi", "2e", 0.25, 0, 0.5924]], "relaxed_in": "r²SCAN", "starting_structure": "a calculated one, made by putting other elements into a structure from the Materials Project or the Crystallography Open Database and relaxing it with the learned potential PET-OMat"}, "ground_state": {"method": "r²SCAN", "program": "our DFT code", "energy_above_hull_meV_per_atom": 24, "magnetic_order": "none"}, "notes_on_the_results": {"notes": ["The gradients are for atoms at rest. Vzz is the tensor's principal value of largest size. A coupling is the size of eQVzz/h, for the isotope's tabulated quadrupole moment Q (Stone, IAEA, INDC(NDS)-0833, 2021, and for Bi arXiv:2503.19488). A site's number counts its element's sites in the structure's order.", "By Löwdin's projections in our DFT code, Bi1's p orbital along the axis of Vzz holds 1.04 electrons, and the two across it 1.06 each on average; Bi2's p orbital along the axis of Vzz holds 1.03 electrons, and the two across it 1.05 each on average. These counts move charge from anions to cations, so they compare only between sites with like neighbours, and to about 0.03 electron. In our tests an imbalance of under 0.2 electron followed the gradient poorly.", "The gradient at Pd1, Pd2 and Pd3 is what is left of large parts that cancel. In our repeats of gradients over 0.3 × 10²¹ V/m² that passed our other checks, our DFT code's and VASP's sizes differed by over a quarter at 3 of 36 sites of Pd.", "The gradient at Au is less sure than the known error says. Those of linear gold(I) were 11 to 38% too small, and those of square-planar gold(III) up to 1.9 mm/s off, most of all where the measured one is near zero.", "At Pd1, Pd2, Pd3 and Au, a coarser mesh of k-points may change the gradient by up to a quarter, or by 0.04 × 10²¹ V/m² where it is small.", "Where the asymmetry is near 1, Vzz's sign and axis say little."]}, "run_times": {"this_property": ["Our DFT code, r²SCAN single point with electric field gradients (16 atoms, 700 k-points): 2.2 min on 4 vCPUs (Intel Xeon).", "Our DFT code, r²SCAN single point with electric field gradients on a coarser k-mesh as a check (16 atoms, 320 k-points): 2.3 min on 4 vCPUs (Intel Xeon).", "Our DFT code, r²SCAN single point (16 atoms, 320 k-points): 16 s on 16 vCPUs (AMD EPYC).", "Together these used 22 vCPU-minutes."]}}